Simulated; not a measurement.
{"formula": "NH4NiPO4·6H2O", "space_group": "Pmn2_1", "property": "electric field gradients and quadrupole couplings", "method": {"name": "r²SCAN+U+rVV10 (U = 2.4 eV on Ni)", "program": "our DFT code", "known_error": "In our tests on 74 crystals, none a known magnet or with a U, 83 quadrupole couplings lay typically 10% from the measured ones, but small ones can be far off, and in four salts with nearly degenerate d orbitals Fe's Mössbauer splittings were mostly 1.6 to 3 times too large."}, "notes": ["The gradients are for atoms at rest. Vzz is the tensor's principal value of largest size. A coupling is the size of eQVzz/h, for the isotope's tabulated quadrupole moment Q (Stone, IAEA, INDC(NDS)-0833, 2021). A site's number counts its element's sites in the structure's order.", "The gradient at Ni is less sure than the known error says. In our repeats of gradients over 0.3 × 10²¹ V/m² that passed our other checks, our DFT code's and VASP's sizes differed by over a quarter at 17 of 48 sites of Ni and 12 of 44 of Ir, against 4% of all others.", "The gradients are those of the magnetic state, whose order, uneven filling of the orbitals or slight distortion can give a site a gradient or an asymmetry that the structure's symmetry forbids. Where it makes a site's atoms differ, the largest is given. An NQR line leaves out the hyperfine field of that order, which would split it.", "Our tests had no ²H, and no ¹⁴N in a molecule. Where water or a CH₃, NH₃ or NH₄ group turns, a measured coupling is an average, and can be far smaller.", "The remaining notes are on the crystal's structure and ground state.", "In our tests on oxides of divalent Mn or Ni, the gap in r²SCAN with a U was mostly too narrow, by up to 1.8 eV.", "r²SCAN+U+rVV10 can choose the wrong magnetic order, or give one to a crystal that really has none."], "caution": "Some of these results are doubtful; see the notes after them.", "values": {"sites": {"N": {"Vzz_1e21_V_per_m2": -0.63, "asymmetry": 0.84, "Vzz_axis": "towards a neighbouring H", "isotope": "14N", "quadrupole_coupling_size_MHz": 0.31, "highest_NQR_line_MHz": 0.298}, "H1": {"Vzz_1e21_V_per_m2": 3.13, "asymmetry": 0.02, "isotope": "2H", "quadrupole_coupling_size_MHz": 0.216, "highest_NQR_line_MHz": 0.163}, "H2": {"Vzz_1e21_V_per_m2": 2.31, "asymmetry": 0.02, "isotope": "2H", "quadrupole_coupling_size_MHz": 0.16, "highest_NQR_line_MHz": 0.121}, "H3": {"Vzz_1e21_V_per_m2": 3.51, "asymmetry": 0.14, "isotope": "2H", "quadrupole_coupling_size_MHz": 0.243, "highest_NQR_line_MHz": 0.191}, "H4": {"Vzz_1e21_V_per_m2": 2.95, "asymmetry": 0.17, "isotope": "2H", "quadrupole_coupling_size_MHz": 0.204, "highest_NQR_line_MHz": 0.161}, "H5": {"Vzz_1e21_V_per_m2": 2.7, "asymmetry": 0.14, "isotope": "2H", "quadrupole_coupling_size_MHz": 0.187, "highest_NQR_line_MHz": 0.146}, "H6": {"Vzz_1e21_V_per_m2": 2.77, "asymmetry": 0.02, "isotope": "2H", "quadrupole_coupling_size_MHz": 0.192, "highest_NQR_line_MHz": 0.145}, "H7": {"Vzz_1e21_V_per_m2": 2.8, "asymmetry": 0.13, "isotope": "2H", "quadrupole_coupling_size_MHz": 0.193, "highest_NQR_line_MHz": 0.151}, "H8": {"Vzz_1e21_V_per_m2": 2.64, "asymmetry": 0.17, "isotope": "2H", "quadrupole_coupling_size_MHz": 0.182, "highest_NQR_line_MHz": 0.145}, "H9": {"Vzz_1e21_V_per_m2": 2.68, "asymmetry": 0.12, "isotope": "2H", "quadrupole_coupling_size_MHz": 0.186, "highest_NQR_line_MHz": 0.145}, "H10": {"Vzz_1e21_V_per_m2": 3.04, "asymmetry": 0.13, "isotope": "2H", "quadrupole_coupling_size_MHz": 0.21, "highest_NQR_line_MHz": 0.165}, "Ni": {"Vzz_1e21_V_per_m2": 2.55, "asymmetry": 0.09, "isotope": "61Ni", "quadrupole_coupling_size_MHz": 10.0, "highest_NQR_line_MHz": 5.01}, "P": {"Vzz_1e21_V_per_m2": 0.25, "asymmetry": 0.03}, "O1": {"Vzz_1e21_V_per_m2": -11.0, "asymmetry": 0.76, "isotope": "17O", "quadrupole_coupling_size_MHz": 6.84, "highest_NQR_line_MHz": 1.88}, "O2": {"Vzz_1e21_V_per_m2": 8.03, "asymmetry": 0.06, "isotope": "17O", "quadrupole_coupling_size_MHz": 4.97, "highest_NQR_line_MHz": 1.49}, "O3": {"Vzz_1e21_V_per_m2": 8.05, "asymmetry": 0.03, "isotope": "17O", "quadrupole_coupling_size_MHz": 4.98, "highest_NQR_line_MHz": 1.49}, "O4": {"Vzz_1e21_V_per_m2": -14.5, "asymmetry": 0.59, "isotope": "17O", "quadrupole_coupling_size_MHz": 9.0, "highest_NQR_line_MHz": 2.55}, "O5": {"Vzz_1e21_V_per_m2": 8.08, "asymmetry": 0.19, "isotope": "17O", "quadrupole_coupling_size_MHz": 5.0, "highest_NQR_line_MHz": 1.49}, "O6": {"Vzz_1e21_V_per_m2": -12.6, "asymmetry": 0.61, "isotope": "17O", "quadrupole_coupling_size_MHz": 7.77, "highest_NQR_line_MHz": 2.19}, "O7": {"Vzz_1e21_V_per_m2": -11.5, "asymmetry": 0.7, "isotope": "17O", "quadrupole_coupling_size_MHz": 7.1, "highest_NQR_line_MHz": 1.98}}}, "structure": {"cell": {"a": 6.886, "b": 6.036, "c": 11.077}, "sites": [["N", "2a", 0, 0.1222, -0.0009], ["H", "2a", 0, 0.1415, 0.091], ["H", "2a", 0, 0.2731, 0.953], ["H", "2a", 0, 0.6825, 0.3942], ["H", "2a", 0, 0.7843, 0.5272], ["H", "4b", 0.1176, 0.5075, 0.2417], ["H", "4b", 0.1209, 0.0285, 0.9784], ["H", "4b", 0.1811, 0.6679, 0.9314], ["H", "4b", 0.1821, 0.8764, 0.7163], ["H", "4b", 0.1988, 0.2929, 0.5527], ["H", "4b", 0.2438, 0.8759, 0.23], ["Ni", "2a", 0, 0.1328, 0.3597], ["P", "2a", 0, 0.5002, 0.7325], ["O", "2a", 0, 0.4526, 0.2852], ["O", "2a", 0, 0.5203, 0.8714], ["O", "2a", 0, 0.7342, 0.6757], ["O", "2a", 0, 0.821, 0.4399], ["O", "4b", 0.1842, 0.3769, 0.6906], ["O", "4b", 0.2016, 0.0319, 0.2368], ["O", "4b", 0.2234, 0.231, 0.4705]], "relaxed_in": "r²SCAN+U+rVV10 (U = 2.4 eV on Ni)", "starting_structure": "a calculated one from the Materials Project"}, "ground_state": {"method": "r²SCAN+U+rVV10", "program": "our DFT code", "energy_above_hull_meV_per_atom": 0, "magnetic_order": "ferromagnetic", "kind_of_order_is_decided_in_this_method": false}, "notes_on_the_results": {"notes": ["By Löwdin's projections, N's p orbital along the axis of Vzz holds 1.42 electrons, and the two across it 1.41 each on average. These counts move charge from anions to cations, so they compare only between sites with like neighbours, and to about 0.03 electron. In our tests an imbalance of under 0.2 electron followed the gradient poorly.", "Where the asymmetry is near 1, Vzz's sign and axis say little.", "The remaining notes are on the crystal's structure and ground state.", "The magnetic order is undecided, since the lowest states are too close to rank with confidence."]}, "run_times": {"this_property": ["Our DFT code, r²SCAN+U+rVV10 single point with electric field gradients (58 atoms, 90 k-points, spin-polarised): 87 s on 16 vCPUs (AMD EPYC).", "Our DFT code, r²SCAN+U+rVV10 single point (58 atoms, 90 k-points, spin-polarised): 3.1 min on 16 vCPUs (Intel Xeon).", "Together these used 73 vCPU-minutes."]}}